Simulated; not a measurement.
{"formula": "Na2H4TeO6", "space_group": "C2/c", "property": "Bader charges", "method": {"name": "r²SCAN+rVV10, with Bader's analysis of the density", "program": "our DFT code", "known_error": "In our tests on over 100 crystals, our DFT code's and VASP's mean charges of an element differed by 0.01 e in the median, and by about 0.3 e at most, in perchlorates, where our DFT code's match a calculation with all the electrons."}, "notes": ["A Bader charge is not an oxidation state: in a salt it's usually smaller, and in an alloy it also counts how the atoms share the space.", "Our own script averages the atoms' charges, and gives any maximum of the density on a bond between two like atoms of a non-metal or metalloid to those atoms.", "The values leave out spin–orbit coupling.", "The remaining notes are on the crystal's structure and ground state.", "The gap in r²SCAN+rVV10 is typically 20 to 30% too narrow, by our tests."], "structure": {"cell": {"a": 5.781, "b": 10.113, "c": 8.969, "beta": 94.61}, "sites": [["Na", "4e", 0, 0.1374, 0.25], ["Na", "4e", 0, 0.7987, 0.25], ["H", "8f", 0.0555, 0.3474, 0.0263], ["H", "8f", 0.2399, 0.0525, 0.5239], ["Te", "4e", 0, 0.4781, 0.25], ["O", "8f", 0.1202, 0.3321, 0.1308], ["O", "8f", 0.1263, 0.3954, 0.6275], ["O", "8f", 0.202, 0.0345, 0.6286]], "relaxed_in": "r²SCAN+rVV10", "starting_structure": "a calculated one from the Open Quantum Materials Database"}, "values": {"mean_charges_e": {"Na": 0.89, "H": 0.63, "Te": 3.4, "O": -1.28}, "mean_basin_volumes_Å3": {"Na": 8.3, "H": 1.6, "Te": 8.6, "O": 16.5}}, "ground_state": {"method": "r²SCAN+rVV10", "program": "our DFT code", "energy_above_hull_meV_per_atom": 0, "magnetic_order": "none"}, "run_times": {"this_property": ["Our DFT code, r²SCAN+rVV10 single point with Bader charges (26 atoms, 180 k-points): 13 s on 16 vCPUs (AMD EPYC)."]}}